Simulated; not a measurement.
{"formula": "Fr2US3", "space_group": "C2/m", "property": "relaxed structure and formation energy", "method": {"name": "r²SCAN+rVV10", "program": "dft", "known_error": "On compounds of Pa to Cm in our tests, with or without rVV10, it missed over 50 measured formation enthalpies by 0.07 to 0.08 eV per atom and 147 volumes by 2.2% on average."}, "notes": ["DFT took every step of the relaxation. No distortion of lower symmetry was looked for, except any that an order of spins or orbitals brings, so the crystal may be unstable against one.", "The hull is built from a list of measured and predicted phases of these elements, in the same method. Most of those were relaxed by a learned potential and then loosely by DFT, which in a few left the potential's cell as it was.", "A label such as Fr1 counts that element's sites, in the structure's order.", "Our list of phases has no other structure of this formula, so none was compared.", "Nearly all the compounds of Fr from which the hull is built are copies of like elements' compounds, so a missing competing phase is likelier than usual.", "A partly filled 5f shell has several states in r²SCAN, and a calculation can end in one that is up to 0.1 eV per atom above the lowest, with another gap and another ranking of the magnetic orders.", "The moments on uranium are the spins alone, without the orbital moment, which opposes the spin and is usually as large or larger. The real moments on uranium, and their order, may be quite different, or they may vanish.", "Francium and uranium have no stable isotopes, so this crystal is radioactive.", "r²SCAN+rVV10 can choose the wrong magnetic order, or give one to a crystal that really has none."], "caution": "Some of these results are doubtful; see the notes after them.", "structure": {"cell": {"a": 7.574, "b": 12.998, "c": 8.617, "beta": 107.17}, "sites": [["Fr", "2a", 0, 0, 0], ["Fr", "2d", 0, 0.5, 0.5], ["Fr", "4g", 0, 0.3514, 0], ["U", "4h", 0, 0.168, 0.5], ["S", "4i", 0.1587, 0, 0.6813], ["S", "8j", 0.236, 0.2035, 0.3092]], "relaxed_in": "r²SCAN+rVV10", "before_relaxation": {"source": "a guess, made by putting other elements into another crystal's structure, with its cell estimated from like compounds, by learned potentials and a fit to DFT's volumes", "space_group": "C2/m", "cell": {"a": 7.676, "b": 13.219, "c": 8.631, "beta": 107.4}, "sites": [["Fr", "2a", 0, 0, 0], ["Fr", "2d", 0, 0.5, 0.5], ["Fr", "4g", 0, 0.3515, 0], ["U", "4h", 0, 0.1677, 0.5], ["S", "4i", 0.1664, 0, 0.6838], ["S", "8j", 0.2349, 0.1997, 0.3102]]}}, "values": {"formation_energy_eV_per_atom": -1.609, "energy_above_hull_meV_per_atom": 0, "band_gap_eV": 0.59, "gap_is_direct": false, "least_direct_gap_eV": 0.62, "density_g_per_cm3": 6.39, "volume_Å3_per_atom": 33.77, "magnetic_order": "ferromagnetic", "kind_of_order_is_decided_in_this_method": false, "net_moment_μB_per_formula_unit": 2.0, "dimensions_of_bonding": 3, "is_polar": false, "nearest_neighbours_Å": {"U–S": 2.75, "Fr–S": 3.31}, "neighbours": {"Fr1": "6 S (2 at 3.31 and 4 at 3.80 Å, the nearest two 180° apart)", "Fr2": "6 S (2 at 3.39 and 4 at 3.43 Å) [FrS₆ octahedron, angles 79 to 101°]", "Fr3": "6 S (2 at 3.34, 2 at 3.71 and 2 at 3.84 Å)", "U": "6 S (4 at 2.75 and 2 at 2.80 Å) [US₆ octahedron, angles 75 to 105°]", "S1": "2 U at 2.75 Å (105° apart) and 4 Fr (1 at 3.31, 1 at 3.39 and 2 at 3.71 Å)", "S2": "2 U at 2.75 and 2.80 Å (103° apart) and 4 Fr at 3.34 to 3.84 Å"}, "shortest_distances_of_other_pairs_Å": {"Fr–Fr": 3.86}, "lowest_mixture_of_other_formulas": [{"formula": "Fr2U2S5", "space_group": "Cmce", "share_of_atoms": 0.75, "formation_energy_eV_per_atom": -1.722, "structure_is_by_analogy": true}, {"formula": "Fr2S", "space_group": "Pnma", "share_of_atoms": 0.25, "formation_energy_eV_per_atom": -1.187, "structure_is_by_analogy": true}], "energy_above_that_mixture_meV_per_atom": -22}, "notes_on_the_results": {"notes": ["Through its 6 S, U shares edges with 3 U. That count leaves out Fr.", "The formation energy is relative to bcc Fr (a calculated form, as the solid has never been made), α-U and orthorhombic S₈.", "The relaxed crystal is itself among the listed phases, one built by analogy with a form of Na₂US₃.", "The magnetic order is undecided, since the states that were compared may fill their orbitals differently.", "The band gap is indirect, from a point near k = (0.29, 0, −0.29) to the zone-boundary point k = (0, 1, 0.5). Both edges of the gap belong to the majority spin. The least direct gap within one spin lies at a point near k = (0.19, 1, 0.4). r²SCAN puts the filled 5f levels of uranium too high and the empty ones too low, so the real gap may be much wider than r²SCAN's. Spin–orbit coupling, which is left out, splits the 5f bands of uranium, and may change the band gap markedly. Here k is in the reciprocal axes of the conventional cell.", "Its bands and formation energy have no values with spin–orbit coupling, since the further runs for that didn't find the crystal's gap again, even without the coupling. In r²SCAN+rVV10 their gaps are 0.09 eV with it and 0.08 eV without it, on their own k-mesh."]}, "run_times": {"relaxation_and_ground_state": ["r²SCAN+rVV10 single point, 5 runs (12 atoms): from 67 s (30 k-points, light settings) to 7.7 min (3×3×3 k-mesh, spin-polarised) on 4 vCPUs (Intel Xeon), summing to 13 min.", "r²SCAN+rVV10 single point, 15 runs (spin-polarised): from 15 s (24 atoms, 15 k-points, light settings) to 10 min (12 atoms, 128 k-points) on 16 vCPUs, summing to 46 min.", "r²SCAN+rVV10 relaxation, with its SCF unconverged, 2 runs (12 atoms, 48 k-points, spin-polarised): 1.9 to 5.5 min each on 16 vCPUs (Intel Xeon).", "r²SCAN+rVV10 relaxation, 2 runs (12 atoms, 48 k-points, spin-polarised): 6.4 min (3 steps) and 13 min (7 steps) on 16 vCPUs (Intel Xeon).", "r²SCAN+rVV10 single point with band energies, 4 runs (12 atoms, spin-polarised): from 30 s (30 k-points, bands at 19 k-points) to 6.8 min (100 k-points, bands at 10 k-points) on 16 vCPUs, summing to 16 min.", "r²SCAN+rVV10+SOC single point with band energies, 2 runs (12 atoms, 30 k-points): 1.8 min (bands at 19 k-points) and 8.6 min (with a search for the band edges over many further k-points) on 16 vCPUs (AMD EPYC).", "Together these used 27 vCPU-hours."]}}